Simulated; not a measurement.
{"formula": "Nb6Mo3Rh", "space_group": "P2_1/m", "property": "orbital make-up of the electronic states", "method": {"name": "r²SCAN, with Löwdin's projections of the states", "program": "our DFT code", "known_error": "In our tests on 61 crystals, our DFT code and VASP agreed within 0.05 eV on a centre and 1 point on a share nine times in ten, but another choice of orbitals often changes a share by 10 to 60% of itself, and typically moves a centre by 0.1 eV, or by 0.3 for an early metal's d and 0.7 for a metal's p."}, "notes": ["Our DFT code projects the states on free atoms' orbitals, made orthogonal by Löwdin's method, and our own script averages over energy, so counts and shares are approximate.", "A shell's centre is the mean energy of the middle 80% of its filled states, over all its element's atoms, and its marks are the means around their 10% and 90% points. Its count includes its share of the bonds, so a formally empty shell has one too.", "Energies are from the Fermi level, and states are counted down to −12 eV, or −17 for Nb 4d and Mo 4d. A shell may have gaps between its marks, so its centre is a mean and needn't be a level. Weight in a distant band can pull a mark far out, and the centre too.", "Densities of states are of both spins, and are converged to about 5%, except beside narrow peaks and in dips. Those at the Fermi level are averaged over about 0.1 eV, so beside a steep edge they take in its tail.", "The rest of the states lies in shells that aren't named, such as most elements' outer s, or in no orbital, as between the atoms. Most metals' empty p shells aren't projected on, so their neighbours' counts and shares take in part of that weight."], "structure": {"cell": {"a": 7.893, "b": 4.57, "c": 9.663, "beta": 105.82}, "sites": [["Nb", "2e", 0.0457, 0.25, 0.3981], ["Nb", "2e", 0.2489, 0.25, 0.9966], ["Nb", "2e", 0.3511, 0.25, 0.2951], ["Nb", "2e", 0.4458, 0.25, 0.5995], ["Nb", "2e", 0.6537, 0.25, 0.1991], ["Nb", "2e", 0.857, 0.25, 0.8037], ["Mo", "2e", 0.1537, 0.25, 0.7023], ["Mo", "2e", 0.7481, 0.25, 0.5013], ["Mo", "2e", 0.9475, 0.25, 0.0994], ["Rh", "2e", 0.5503, 0.25, 0.9011]], "relaxed_in": "r²SCAN", "starting_structure": "a calculated one from the Alexandria database"}, "values": {"filled_shells": {"Nb 4d": {"electrons_per_atom": 4.2, "centre_eV": -2.19, "lower_mark_eV": -4.1, "upper_mark_eV": -0.6}, "Mo 4d": {"electrons_per_atom": 5.2, "centre_eV": -2.14, "lower_mark_eV": -3.8, "upper_mark_eV": -0.7}, "Rh 4d": {"electrons_per_atom": 8.2, "centre_eV": -3.37, "lower_mark_eV": -4.5, "upper_mark_eV": -1.5}}, "states_at_the_fermi_level_per_eV_per_atom": 0.63, "mean_states_per_eV_per_atom_in_ranges_from_the_fermi_level": {"−1.5 to 0 eV": 1.12, "−0.3 to 0 eV": 0.67, "0 to 0.3 eV": 0.64, "0 to 1.5 eV": 0.69}, "shares_at_the_fermi_level_percent": {"Nb 4d": 51, "Mo 4d": 27, "Rh 4d": 8, "the rest": 15}, "states_at_the_fermi_level_per_eV_per_atom_of_its_element": {"Nb 4d": 0.53, "Mo 4d": 0.57, "Rh 4d": 0.48}}, "ground_state": {"method": "r²SCAN", "program": "our DFT code", "energy_above_hull_meV_per_atom": 21, "magnetic_order": "none"}, "notes_on_the_results": {"notes": ["Within 1.5 eV of the Fermi level the density of states, per eV and atom and averaged over about 0.1 eV, is highest (1.39) at −1.10 eV. Within 1.5 eV of the Fermi level it is lowest (0.62) at +0.05 eV."]}, "run_times": {"this_property": ["Our DFT code, r²SCAN single point with density of states (20 atoms, 160 k-points, 945-point k-mesh for the density of states): 2.5 min on 16 vCPUs (Intel Xeon)."]}}